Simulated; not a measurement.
{"formula": "CaMgAuAl", "space_group": "Amm2", "property": "Bader charges", "method": {"name": "r²SCAN, with Bader's analysis of the density", "program": "our DFT code", "known_error": "In our tests on over 100 crystals, our DFT code's and VASP's mean charges of an element differed by 0.01 e in the median, and by about 0.3 e at most, in perchlorates, where our DFT code's match a calculation with all the electrons."}, "notes": ["A Bader charge is not an oxidation state: in a salt it's usually smaller, and in an alloy it also counts how the atoms share the space.", "Our own script averages the atoms' charges, and gives any maximum of the density on a bond between two like atoms of a non-metal or metalloid to those atoms.", "Electrons between the atoms, as in an electride, count as an atom's unless the density has a maximum there.", "The values leave out spin–orbit coupling."], "structure": {"cell": {"a": 7.6, "b": 4.384, "c": 10.504}, "sites": [["Ca", "2a", 0, 0, 0], ["Ca", "2b", 0.5, 0, 0.1255], ["Mg", "4c", 0.1993, 0, 0.7139], ["Au", "2a", 0, 0, 0.2903], ["Au", "2b", 0.5, 0, 0.8504], ["Al", "4c", 0.3114, 0, 0.4088]], "relaxed_in": "r²SCAN", "starting_structure": "a calculated one from the Open Quantum Materials Database"}, "values": {"mean_charges_e": {"Ca": 1.36, "Mg": 1.33, "Au": -3.15, "Al": 0.47}, "mean_basin_volumes_Å3": {"Ca": 15.0, "Mg": 9.3, "Au": 41.9, "Al": 21.3}}, "ground_state": {"method": "r²SCAN", "program": "our DFT code", "energy_above_hull_meV_per_atom": 15, "magnetic_order": "none"}, "run_times": {"this_property": ["Our DFT code, r²SCAN single point with Bader charges (8 atoms, 540 k-points): 39 s on 4 vCPUs (Intel Xeon)."]}}